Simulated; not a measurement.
{"formula": "Ge4SeS3", "space_group": "P-1", "property": "surface energy and band edges", "of": {"face": "(0 0 1)", "termination": "2 Ge, with 2 S at 0.32 Å beneath it as cut"}, "method": {"name": "r²SCAN+rVV10 on a slab, with HSE06 for the band edges that are marked so", "program": "dft", "known_error": "In our tests on ten faces, ionisation energies were on average 0.4 eV off in HSE06 and 0.8 in r²SCAN, and up to 1.1 and 1.7 too low (MgO), and seven faces' affinities 0.3 and 0.4 eV off on average, and up to 0.9 and 1.2; the surface energy is untested."}, "notes": ["Layers, chains or molecules can stay where the learned potential left them, with forces under the limit, so the outer atoms' moves are unsure.", "The cut breaks no bond between nearest neighbours.", "The slab is bare and stoichiometric. A learned potential (PET-OMat) chose its cut and starting positions, from which r²SCAN+rVV10 relaxed it, with its middle held. A reconstruction may have been missed.", "The remaining notes are on the crystal's structure and ground state.", "The gap in r²SCAN+rVV10 is typically 20 to 30% too narrow, by our tests."], "caution": "Some of these results are doubtful; see the notes after them.", "structure": {"cell": {"a": 5.772, "b": 5.772, "c": 11.264, "alpha": 101.97, "beta": 101.65, "gamma": 101.43}, "sites": [["Ge", "2i", 0.114, 0.2517, 0.117], ["Ge", "2i", 0.2436, 0.624, 0.6295], ["Ge", "2i", 0.2426, 0.8628, 0.3712], ["Ge", "2i", 0.3783, 0.2492, 0.8776], ["Se", "2i", 0.2989, 0.2984, 0.3498], ["S", "2i", 0.194, 0.2135, 0.6569], ["S", "2i", 0.2077, 0.6945, 0.1495], ["S", "2i", 0.2967, 0.8087, 0.8512]], "relaxed_in": "r²SCAN+rVV10", "starting_structure": "an ordered model of a disordered alloy, made by putting other elements into a structure from the Materials Project or the Crystallography Open Database and relaxing it with the learned potential PET-OMat", "slab": {"atoms": 32, "thickness_A": 21.3, "surface_cell": {"a": 5.77, "b": 5.77, "gamma": 78.6}}}, "values": {"surface_energy_J_per_m2": 0.26, "cleavage_energy_meV_per_A2": 32.4, "ionisation_energy_eV": 4.93, "electron_affinity_eV": 3.69, "ionisation_energy_hse06_eV": 5.06, "electron_affinity_hse06_eV": 3.43, "gap_at_face_eV": 1.24, "tensile_surface_stress_averaged_over_directions_N_per_m": 0.0, "outer_atoms_move_out_from_slab_middle_A": {"Ge": -0.03}}, "ground_state": {"method": "r²SCAN+rVV10", "program": "dft", "energy_above_hull_meV_per_atom": 27, "magnetic_order": "none"}, "notes_on_the_results": {"notes": ["The final run, on a finer mesh than the relaxation's, leaves forces of up to 0.14 eV/Å, so the moves are rough.", "Another cut of this face gives 0.25 J/m²."]}, "run_times": {"this_property": ["The learned potential PET-OMat, first guess at the structure, which DFT may not use (16 atoms): 9 s on 4 vCPUs (Intel Xeon).", "The learned potential PET-OMat, screening and relaxations of candidate slabs, 3 runs (at most 128 atoms): from 88 s (1 face) to 6.4 min (17 faces) on 16 vCPUs (AMD EPYC), summing to 9.7 min.", "r²SCAN+rVV10 relaxation in a fixed cell, 8 runs (cell with vacuum): from 7 s (16 atoms, 9 k-points, 5 steps) to 1.7 min (80 atoms, 6 k-points, 9 steps) on 16 vCPUs (AMD EPYC), summing to 5.2 min.", "r²SCAN+rVV10 single point, 4 runs (16 atoms, cell with vacuum): from 8 s (9 k-points) to 14 s (16 k-points) on 4 vCPUs (AMD EPYC), summing to 45 s.", "r²SCAN+rVV10 single point, 11 runs: from 8 s (16 atoms, 48 k-points) to 39 s (80 atoms, 6 k-points, cell with vacuum) on 16 vCPUs (AMD EPYC), summing to 3.1 min.", "r²SCAN+rVV10 single point with band energies, 5 runs: from 8 s (16 atoms, 60 k-points, bands at 1 k-point) to 92 s (80 atoms, 6 k-points, bands at 17 k-points, cell with vacuum) on 16 vCPUs (AMD EPYC), summing to 4.2 min.", "r²SCAN+rVV10 single point with band energies (16 atoms, 24 k-points, bands at 1 k-point): 14 s on 4 vCPUs (AMD EPYC).", "HSE06 single point with band energies (16 atoms, 60 k-points, bands at 4 k-points): 58 s on 32 vCPUs (AMD EPYC).", "HSE06 single point, 4 runs (cell with vacuum): from 2.1 min (16 atoms, 9 k-points) to 24 min (48 atoms, 2 k-points) on 16 vCPUs (AMD EPYC), summing to 52 min.", "Together these used 20 vCPU-hours.", "These runs were for 4 cuts of its faces together."]}}